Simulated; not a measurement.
{"formula": "Fe2Rh3Ir5", "space_group": "C2/m", "property": "electric field gradients and quadrupole couplings", "method": {"name": "r²SCAN", "program": "dft", "known_error": "These runs use the DFT code's usual PAW data, as the ground state did."}, "notes": ["The gradients are for atoms at rest. Vzz is the tensor's principal value of largest size. A coupling is the size of eQVzz/h, for the isotope's tabulated quadrupole moment Q (Stone, IAEA, INDC(NDS)-0833, 2021). A site's number counts its element's sites in the structure's order.", "Spin–orbit coupling is left out, which can move the gradients at and beside Ir. In our tests it moved some heavy elements' by next to nothing, and Bi's in Bi₂Se₃ by over half.", "The gradients are those of the magnetic state, whose order, uneven filling of the orbitals or slight distortion can give a site a gradient or an asymmetry that the structure's symmetry forbids. Where it makes a site's atoms differ, the largest is given. An NQR line leaves out the hyperfine field of that order, which would split it.", "The remaining notes are on the crystal's structure and ground state.", "r²SCAN puts the magnetic metals Cr, Fe and Co too low in energy beside many of their compounds, so one that has been made can seem unstable, most of all where that element is among its competing phases.", "r²SCAN can give a metal moments that are too large, or that the real one lacks, and can choose the wrong order."], "caution": "Some of these results are doubtful; see the notes after them.", "values": {"sites": {"Fe": {"Vzz_1e21_V_per_m2": -1.29, "asymmetry": 0.77}, "Rh1": {"Vzz_1e21_V_per_m2": -1.39, "asymmetry": 0.62}, "Rh2": {"Vzz_1e21_V_per_m2": 1.58, "asymmetry": 0.04}, "Ir1": {"Vzz_1e21_V_per_m2": 7.17, "asymmetry": 0.63, "Vzz_axis": "at 50° to its shortest bond (to Fe)", "isotope": "191Ir", "quadrupole_coupling_size_MHz": 141, "highest_NQR_line_MHz": 75.3}, "Ir2": {"Vzz_1e21_V_per_m2": 2.19, "asymmetry": 0.33, "Vzz_axis": "at 75° to its shortest bond (to Fe)", "isotope": "191Ir", "quadrupole_coupling_size_MHz": 43.1, "highest_NQR_line_MHz": 22.0}, "Ir3": {"Vzz_1e21_V_per_m2": -3.55, "asymmetry": 0.27, "Vzz_axis": "at 50° to its shortest bond (to Ir)", "isotope": "191Ir", "quadrupole_coupling_size_MHz": 70.1, "highest_NQR_line_MHz": 35.5}}}, "structure": {"cell": {"a": 8.447, "b": 3.816, "c": 8.525, "beta": 90.95}, "sites": [["Fe", "4i", 0.1931, 0, 0.6008], ["Rh", "2a", 0, 0, 0], ["Rh", "4i", 0.1053, 0, 0.304], ["Ir", "2d", 0, 0.5, 0.5], ["Ir", "4i", 0.2955, 0, 0.8951], ["Ir", "4i", 0.4046, 0, 0.1998]], "relaxed_in": "r²SCAN", "starting_structure": "a calculated one from the Alexandria database"}, "ground_state": {"method": "r²SCAN", "program": "dft", "energy_above_hull_meV_per_atom": 30, "magnetic_order": "antiferromagnetic"}, "notes_on_the_results": {"notes": ["By Löwdin's projections in the DFT code, Ir1's d orbitals hold 8.00 electrons, and dxy + dx²−y² − (dxz + dyz)/2 − dz² is −0.11, with z along the axis of Vzz; Ir2's d orbitals hold 7.89 electrons, and dxy + dx²−y² − (dxz + dyz)/2 − dz² is +0.07, with z along the axis of Vzz; Ir3's d orbitals hold 7.87 electrons, and dxy + dx²−y² − (dxz + dyz)/2 − dz² is +0.02, with z along the axis of Vzz. These counts move charge from anions to cations, so they compare only between sites with like neighbours, and to about 0.03 electron. A positive imbalance makes Vzz more positive, but uneven p orbitals, which aren't counted, often outweigh it.", "The gradient at Ir1, Ir2 and Ir3 is less sure than the known error says.", "At Fe, Rh1 and Rh2, a coarser mesh of k-points may change the gradient by up to a quarter, or by 0.04 × 10²¹ V/m² where it is small."]}, "run_times": {"this_property": ["r²SCAN single point with electric field gradients (20 atoms, 700 k-points, spin-polarised): 4.3 min on 60 vCPUs (Intel Xeon).", "r²SCAN single point with electric field gradients on a coarser k-mesh as a check (20 atoms, 324 k-points, spin-polarised): 4.0 min on 16 vCPUs (Intel Xeon).", "r²SCAN single point (20 atoms, 324 k-points, spin-polarised): 2.1 min on 16 vCPUs (AMD EPYC).", "Together these used 5.9 vCPU-hours."]}}